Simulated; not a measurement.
{"material": "amorphous Zr₀.₉Ta₀.₁O₂.₀₅ on GaN", "family": "amorphous insulators on GaN and silicon carbide", "design": {"channel": "GaN", "host": "Zr", "guest": "Ta", "share": 0.1, "nitrogen": 0}, "what": "one periodic stack of amorphous Zr₀.₉Ta₀.₁O₂.₀₅ and GaN(0001), with two interfaces", "formula": "Ga120Ta4Zr31H18N120O81", "method": "Quenched from the melt with the learned potential PET-MAD, and partly relaxed in r²SCAN with the channel's inner planes held. The barriers use this stack's line-up, HSE06 edges for the channel, and dielectric-dependent PBE0 edges for the vibrating glass. The channel is two mirrored halves, whose backs are capped with hydrogen and face each other across a gap.", "check_against_measurements": {"summary": "Barriers for holes were compared with 18 photoemission values from three groups, mostly of simple oxides on GaN. A change of insulator within one group's values was 0.63 eV off, against 1.03 eV for predicting no change, but among the metal oxides alone it was hardly better than predicting no change. Barriers for electrons failed the same check (1.6 eV off, no better than no change), and oxynitrides, the interface's own dipole and the other properties are unchecked.", "properties": {"barrier for holes": {"bar": "missed, with an error in a change of 0.63 eV, where 0.5 was allowed and predicting no change gives 1.03", "least_change_taken_as_resolved": "0.65 eV"}}, "failed": {"barrier for electrons": "an error in a change of 1.63 eV, against a bar of 0.50 and 1.60 for predicting no change"}}, "known_limit": "Against 12 measured cases on GaN and SiC, ten of this method's conduction edges were within about 0.8 eV, as often high as low. MgO's was about 3 eV too low, and that of an oxide of Al and Ti 1.5 eV too high. So a change in the barrier for electrons between insulators was no better than predicting none.", "caveats": ["By our own rule, a cell is partly crystallised if its cations' strongest Bragg peak is over half a perfect crystal's. Glassy ones have 0.15 to 0.4 of it, and some lie between.", "The hybrid's gaps of these glasses can miss those of real films by about 2 eV either way. Silica's is 9.9 eV against a measured 8.9 (Afanas'ev and Stesmans, 2000), and MgO's barriers on GaN are 2.3 eV for holes and 0.1 for electrons, against a measured 1.2 and 2.8 (Supardan and colleagues, 2019)."], "against_photoemission": "This very pair wasn't compared. In the check's ZrO₂ on GaN, the insulator's conduction edge over the channel's valence edge is 0.32 eV below one group's measured value, and the barrier for holes is 0.75 eV above one group's measured value. This design may miss by another amount.", "quench_ps": 13.8, "partly_crystallised": false, "strongest_bragg_peak_of_the_cations": 0.205, "barriers_ev": {"electrons": 1.52, "holes": 0.772}, "r2scan_gap_at_one_k_point_ev": 2.26, "largest_force_left_ev_angstrom": 0.063, "structure_from_learned_potential": {"lattice_angstrom": [[9.567, 5.524, 0.0], [-9.567, 5.524, 0.0], [0.0, 0.0, 45.115]], "sites_fractional": [["Ga", 0.0021, 0.4997, 0.6234], ["Ga", 0.1638, 0.8301, 0.6228], ["Ga", 0.0008, 0.9991, 0.6217], ["Ga", 0.1685, 0.3292, 0.621], ["Ga", 0.3377, 0.6593, 0.6212], ["Ga", 0.3364, 0.1651, 0.6214], ["Ga", 0.5035, 0.4919, 0.621], ["Ga", 0.6641, 0.8324, 0.6203], ["Ga", 0.4909, 0.9894, 0.6253], ["Ga", 0.668, 0.3278, 0.6223], ["Ga", 0.8347, 0.6656, 0.6225], ["Ga", 0.835, 0.1633, 0.6224], ["N", 0.1694, 0.664, 0.6093], ["N", 0.3312, 0.9944, 0.6081], ["N", 0.1679, 0.1629, 0.6074], ["N", 0.3357, 0.4928, 0.6066], ["N", 0.4978, 0.831, 0.6074], ["N", 0.5043, 0.327, 0.6065], ["N", 0.667, 0.6648, 0.6081], ["N", 0.8336, 0.9986, 0.6074], ["N", 0.6629, 0.1566, 0.6097], ["N", 0.8346, 0.4979, 0.6086], ["N", 0.9999, 0.8321, 0.6075], ["N", 0.0015, 0.333, 0.6084], ["Ga", 0.1669, 0.6664, 0.5651], ["Ga", 0.3334, 0.9989, 0.5649], ["Ga", 0.167, 0.166, 0.5643], ["Ga", 0.3337, 0.499, 0.564], ["Ga", 0.4996, 0.8339, 0.5644], ["Ga", 0.5006, 0.3323, 0.564], ["Ga", 0.6669, 0.6663, 0.5645], ["Ga", 0.8337, 0.0003, 0.5643], ["Ga", 0.6654, 0.1644, 0.5654], ["Ga", 0.8334, 0.4997, 0.5649], ["Ga", 0.0002, 0.8333, 0.5645], ["Ga", 0.0002, 0.3336, 0.5647], ["N", 0.0, 0.5, 0.5502], ["N", 0.1667, 0.8333, 0.5502], ["N", 0.0, 0.0, 0.5502], ["N", 0.1667, 0.3333, 0.5502], ["N", 0.3333, 0.6667, 0.5502], ["N", 0.3333, 0.1667, 0.5502], ["N", 0.5, 0.5, 0.5502], ["N", 0.6667, 0.8333, 0.5502], ["N", 0.5, 0.0, 0.5502], ["N", 0.6667, 0.3333, 0.5502], ["N", 0.8333, 0.6667, 0.5502], ["N", 0.8333, 0.1667, 0.5502], ["Ga", 0.0, 0.5, 0.5068], ["Ga", 0.1667, 0.8333, 0.5068], ["Ga", 0.0, 0.0, 0.5068], ["Ga", 0.1667, 0.3333, 0.5068], ["Ga", 0.3333, 0.6667, 0.5068], ["Ga", 0.3333, 0.1667, 0.5068], ["Ga", 0.5, 0.5, 0.5068], ["Ga", 0.6667, 0.8333, 0.5068], ["Ga", 0.5, 0.0, 0.5068], ["Ga", 0.6667, 0.3333, 0.5068], ["Ga", 0.8333, 0.6667, 0.5068], ["Ga", 0.8333, 0.1667, 0.5068], ["N", 0.1667, 0.6667, 0.4926], ["N", 0.3333, 1.0, 0.4926], ["N", 0.1667, 0.1667, 0.4926], ["N", 0.3333, 0.5, 0.4926], ["N", 0.5, 0.8333, 0.4926], ["N", 0.5, 0.3333, 0.4926], ["N", 0.6667, 0.6667, 0.4926], ["N", 0.8333, 1.0, 0.4926], ["N", 0.6667, 0.1667, 0.4926], ["N", 0.8333, 0.5, 0.4926], ["N", 0.0, 0.8333, 0.4926], ["N", 1.0, 0.3333, 0.4926], ["Ga", 0.1667, 0.6667, 0.4492], ["Ga", 0.3333, 1.0, 0.4492], ["Ga", 0.1667, 0.1667, 0.4492], ["Ga", 0.3333, 0.5, 0.4492], ["Ga", 0.5, 0.8333, 0.4492], ["Ga", 0.5, 0.3333, 0.4492], ["Ga", 0.6667, 0.6667, 0.4492], ["Ga", 0.8333, 1.0, 0.4492], ["Ga", 0.6667, 0.1667, 0.4492], ["Ga", 0.8333, 0.5, 0.4492], ["Ga", 0.0, 0.8333, 0.4492], ["Ga", 1.0, 0.3333, 0.4492], ["N", 0.0, 0.5, 0.435], ["N", 0.1667, 0.8333, 0.435], ["N", 0.0, 0.0, 0.435], ["N", 0.1667, 0.3333, 0.435], ["N", 0.3333, 0.6667, 0.435], ["N", 0.3333, 0.1667, 0.435], ["N", 0.5, 0.5, 0.435], ["N", 0.6667, 0.8333, 0.435], ["N", 0.5, 0.0, 0.435], ["N", 0.6667, 0.3333, 0.435], ["N", 0.8333, 0.6667, 0.435], ["N", 0.8333, 0.1667, 0.435], ["Ga", 0.0, 0.5, 0.3916], ["Ga", 0.1667, 0.8333, 0.3916], ["Ga", 0.0, 0.0, 0.3916], ["Ga", 0.1667, 0.3333, 0.3916], ["Ga", 0.3333, 0.6667, 0.3916], ["Ga", 0.3333, 0.1667, 0.3916], ["Ga", 0.5, 0.5, 0.3916], ["Ga", 0.6667, 0.8333, 0.3916], ["Ga", 0.5, 0.0, 0.3916], ["Ga", 0.6667, 0.3333, 0.3916], ["Ga", 0.8333, 0.6667, 0.3916], ["Ga", 0.8333, 0.1667, 0.3916], ["N", 0.1667, 0.6667, 0.3775], ["N", 0.3333, 1.0, 0.3775], ["N", 0.1667, 0.1667, 0.3775], ["N", 0.3333, 0.5, 0.3775], ["N", 0.5, 0.8333, 0.3775], ["N", 0.5, 0.3333, 0.3775], ["N", 0.6667, 0.6667, 0.3775], ["N", 0.8333, 1.0, 0.3775], ["N", 0.6667, 0.1667, 0.3775], ["N", 0.8333, 0.5, 0.3775], ["N", 0.0, 0.8333, 0.3775], ["N", 1.0, 0.3333, 0.3775], ["H", 0.3333, 1.0, 0.3548], ["H", 0.1667, 0.1667, 0.3548], ["H", 0.3333, 0.5, 0.3548], ["H", 0.5, 0.8333, 0.3548], ["H", 0.6667, 0.6667, 0.3548], ["H", 0.6667, 0.1667, 0.3548], ["H", 0.8333, 0.5, 0.3548], ["H", 0.0, 0.8333, 0.3548], ["H", 1.0, 0.3333, 0.3548], ["Ga", 0.0042, 0.5048, 0.0011], ["Ga", 0.1737, 0.8382, 0.0067], ["Ga", 0.0044, 0.0041, 0.0066], ["Ga", 0.1723, 0.339, 0.0012], ["Ga", 0.3429, 0.6676, 0.0029], ["Ga", 0.3302, 0.1624, 0.9991], ["Ga", 0.505, 0.5039, 0.9969], ["Ga", 0.6717, 0.8349, 0.9944], ["Ga", 0.4968, 0.9947, 0.997], ["Ga", 0.6689, 0.3334, 0.0006], ["Ga", 0.8374, 0.6673, 0.9973], ["Ga", 0.84, 0.174, 0.9995], ["N", 0.1735, 0.6711, 0.015], ["N", 0.3395, 0.0031, 0.0156], ["N", 0.1696, 0.1701, 0.0151], ["N", 0.341, 0.4999, 0.0154], ["N", 0.5121, 0.8395, 0.0135], ["N", 0.4978, 0.332, 0.0123], ["N", 0.6738, 0.6724, 0.012], ["N", 0.8347, 0.0009, 0.0127], ["N", 0.6659, 0.162, 0.0128], ["N", 0.8364, 0.5038, 0.0143], ["N", 0.004, 0.8356, 0.0142], ["N", 0.0038, 0.3384, 0.0152], ["Ga", 0.1675, 0.6657, 0.0587], ["Ga", 0.3364, 0.0021, 0.0585], ["Ga", 0.1687, 0.1687, 0.0585], ["Ga", 0.3352, 0.4997, 0.0579], ["Ga", 0.5033, 0.8357, 0.0568], ["Ga", 0.4998, 0.3342, 0.0565], ["Ga", 0.6671, 0.6679, 0.0559], ["Ga", 0.8306, 0.9993, 0.0573], ["Ga", 0.666, 0.1654, 0.0566], ["Ga", 0.8335, 0.5007, 0.0574], ["Ga", 0.9987, 0.8318, 0.0588], ["Ga", 0.0002, 0.3336, 0.0578], ["N", 0.0, 0.5, 0.0718], ["N", 0.1667, 0.8333, 0.0718], ["N", 0.0, 0.0, 0.0718], ["N", 0.1667, 0.3333, 0.0718], ["N", 0.3333, 0.6667, 0.0718], ["N", 0.3333, 0.1667, 0.0718], ["N", 0.5, 0.5, 0.0718], ["N", 0.6667, 0.8333, 0.0718], ["N", 0.5, 0.0, 0.0718], ["N", 0.6667, 0.3333, 0.0718], ["N", 0.8333, 0.6667, 0.0718], ["N", 0.8333, 0.1667, 0.0718], ["Ga", 0.0, 0.5, 0.1151], ["Ga", 0.1667, 0.8333, 0.1151], ["Ga", 0.0, 0.0, 0.1151], ["Ga", 0.1667, 0.3333, 0.1151], ["Ga", 0.3333, 0.6667, 0.1151], ["Ga", 0.3333, 0.1667, 0.1151], ["Ga", 0.5, 0.5, 0.1151], ["Ga", 0.6667, 0.8333, 0.1151], ["Ga", 0.5, 0.0, 0.1151], ["Ga", 0.6667, 0.3333, 0.1151], ["Ga", 0.8333, 0.6667, 0.1151], ["Ga", 0.8333, 0.1667, 0.1151], ["N", 0.1667, 0.6667, 0.1293], ["N", 0.3333, 1.0, 0.1293], ["N", 0.1667, 0.1667, 0.1293], ["N", 0.3333, 0.5, 0.1293], ["N", 0.5, 0.8333, 0.1293], ["N", 0.5, 0.3333, 0.1293], ["N", 0.6667, 0.6667, 0.1293], ["N", 0.8333, 1.0, 0.1293], ["N", 0.6667, 0.1667, 0.1293], ["N", 0.8333, 0.5, 0.1293], ["N", 0.0, 0.8333, 0.1293], ["N", 1.0, 0.3333, 0.1293], ["Ga", 0.1667, 0.6667, 0.1727], ["Ga", 0.3333, 1.0, 0.1727], ["Ga", 0.1667, 0.1667, 0.1727], ["Ga", 0.3333, 0.5, 0.1727], ["Ga", 0.5, 0.8333, 0.1727], ["Ga", 0.5, 0.3333, 0.1727], ["Ga", 0.6667, 0.6667, 0.1727], ["Ga", 0.8333, 1.0, 0.1727], ["Ga", 0.6667, 0.1667, 0.1727], ["Ga", 0.8333, 0.5, 0.1727], ["Ga", 0.0, 0.8333, 0.1727], ["Ga", 1.0, 0.3333, 0.1727], ["N", 0.0, 0.5, 0.1869], ["N", 0.1667, 0.8333, 0.1869], ["N", 0.0, 0.0, 0.1869], ["N", 0.1667, 0.3333, 0.1869], ["N", 0.3333, 0.6667, 0.1869], ["N", 0.3333, 0.1667, 0.1869], ["N", 0.5, 0.5, 0.1869], ["N", 0.6667, 0.8333, 0.1869], ["N", 0.5, 0.0, 0.1869], ["N", 0.6667, 0.3333, 0.1869], ["N", 0.8333, 0.6667, 0.1869], ["N", 0.8333, 0.1667, 0.1869], ["Ga", 0.0, 0.5, 0.2303], ["Ga", 0.1667, 0.8333, 0.2303], ["Ga", 0.0, 0.0, 0.2303], ["Ga", 0.1667, 0.3333, 0.2303], ["Ga", 0.3333, 0.6667, 0.2303], ["Ga", 0.3333, 0.1667, 0.2303], ["Ga", 0.5, 0.5, 0.2303], ["Ga", 0.6667, 0.8333, 0.2303], ["Ga", 0.5, 0.0, 0.2303], ["Ga", 0.6667, 0.3333, 0.2303], ["Ga", 0.8333, 0.6667, 0.2303], ["Ga", 0.8333, 0.1667, 0.2303], ["N", 0.1667, 0.6667, 0.2445], ["N", 0.3333, 1.0, 0.2445], ["N", 0.1667, 0.1667, 0.2445], ["N", 0.3333, 0.5, 0.2445], ["N", 0.5, 0.8333, 0.2445], ["N", 0.5, 0.3333, 0.2445], ["N", 0.6667, 0.6667, 0.2445], ["N", 0.8333, 1.0, 0.2445], ["N", 0.6667, 0.1667, 0.2445], ["N", 0.8333, 0.5, 0.2445], ["N", 0.0, 0.8333, 0.2445], ["N", 1.0, 0.3333, 0.2445], ["H", 0.3333, 1.0, 0.2671], ["H", 0.1667, 0.1667, 0.2671], ["H", 0.3333, 0.5, 0.2671], ["H", 0.5, 0.8333, 0.2671], ["H", 0.6667, 0.6667, 0.2671], ["H", 0.6667, 0.1667, 0.2671], ["H", 0.8333, 0.5, 0.2671], ["H", 0.0, 0.8333, 0.2671], ["H", 1.0, 0.3333, 0.2671], ["O", 0.9077, 0.3693, 0.7907], ["Zr", 0.2894, 0.0009, 0.6901], ["Zr", 0.763, 0.572, 0.8681], ["O", 0.8831, 0.2439, 0.8405], ["Zr", 0.0107, 0.6749, 0.6963], ["O", 0.3451, 0.6185, 0.7152], ["O", 0.4453, 0.1522, 0.7165], ["O", 0.9744, 0.2125, 0.9069], ["O", 0.3234, 0.1837, 0.8402], ["O", 0.3435, 0.2135, 0.7774], ["O", 0.5045, 0.4522, 0.6606], ["Zr", 0.4954, 0.8096, 0.691], ["O", 0.8505, 0.5164, 0.8325], ["O", 0.2157, 0.5564, 0.9108], ["Zr", 0.0094, 0.945, 0.7466], ["Ta", 0.5407, 0.915, 0.8655], ["Zr", 0.8131, 0.3951, 0.7554], ["O", 0.7809, 0.757, 0.887], ["O", 0.8637, 0.1926, 0.6636], ["Zr", 0.0467, 0.259, 0.8643], ["O", 0.9945, 0.0339, 0.8694], ["O", 0.7443, 0.5331, 0.9141], ["O", 0.1767, 0.3473, 0.9614], ["O", 0.2536, 0.3362, 0.8827], ["O", 0.0962, 0.6845, 0.8089], ["Zr", 0.818, 0.8352, 0.6853], ["O", 0.0528, 0.5674, 0.7403], ["O", 0.5464, 0.5374, 0.9572], ["O", 0.9041, 0.4206, 0.9137], ["O", 0.9214, 0.774, 0.7152], ["O", 0.7277, 0.9662, 0.8806], ["O", 0.9914, 0.8838, 0.83], ["O", 0.6475, 0.7554, 0.7156], ["Zr", 0.6449, 0.5976, 0.7495], ["O", 0.5818, 0.8314, 0.7816], ["O", 0.5547, 0.9361, 0.7243], ["O", 0.7921, 0.1276, 0.7651], ["O", 0.6144, 0.3772, 0.7453], ["O", 0.6611, 0.8473, 0.6617], ["O", 0.6892, 0.3348, 0.9613], ["Zr", 0.7922, 0.0507, 0.925], ["O", 0.4285, 0.9173, 0.8977], ["Zr", 0.5848, 0.347, 0.6993], ["Zr", 0.9145, 0.701, 0.8034], ["Zr", 0.7405, 0.2962, 0.8291], ["O", 0.5237, 0.4856, 0.7135], ["O", 0.0671, 0.8384, 0.7734], ["O", 0.2055, 0.8779, 0.8544], ["Zr", 0.2935, 0.3272, 0.8023], ["O", 0.1794, 0.7954, 0.9292], ["O", 0.2633, 0.0825, 0.9626], ["O", 0.6355, 0.3459, 0.8655], ["Zr", 0.0612, 0.384, 0.9352], ["O", 0.1373, 0.4756, 0.8571], ["O", 0.1625, 0.3669, 0.7785], ["Zr", 0.6391, 0.6573, 0.9237], ["O", 0.9931, 0.5053, 0.6657], ["O", 0.4907, 0.71, 0.9043], ["O", 0.4433, 0.9403, 0.6661], ["O", 0.9803, 0.0085, 0.6624], ["Zr", 0.1293, 0.6614, 0.8508], ["O", 0.0347, 0.5293, 0.9608], ["Ta", 0.8559, 0.3293, 0.6878], ["Zr", 0.9473, 0.1977, 0.7946], ["O", 0.3514, 0.7302, 0.85], ["O", 0.3851, 0.4932, 0.8317], ["O", 0.1988, 0.8216, 0.7198], ["O", 0.8343, 0.005, 0.8187], ["O", 0.143, 0.8263, 0.6641], ["O", 0.5866, 0.072, 0.8444], ["O", 0.6413, 0.2573, 0.7905], ["Zr", 0.3627, 0.474, 0.686], ["O", 0.2901, 0.6483, 0.7762], ["O", 0.4885, 0.5399, 0.7784], ["O", 0.1497, 0.0574, 0.7112], ["O", 0.1146, 0.2157, 0.8258], ["O", 0.5237, 0.5046, 0.8859], ["O", 0.3473, 0.1537, 0.6616], ["Zr", 0.4732, 0.1608, 0.7626], ["O", 0.378, 0.6708, 0.9642], ["O", 0.9974, 0.3282, 0.7136], ["O", 0.8013, 0.8043, 0.7638], ["O", 0.6894, 0.317, 0.6633], ["Zr", 0.3495, 0.7491, 0.9295], ["O", 0.7538, 0.6882, 0.8315], ["Zr", 0.4157, 0.2879, 0.8798], ["O", 0.879, 0.1873, 0.9596], ["Zr", 0.3231, 0.017, 0.9291], ["O", 0.2293, 0.3412, 0.718], ["O", 0.3737, 0.6373, 0.6603], ["O", 0.7221, 0.2456, 0.7187], ["Zr", 0.3521, 0.5488, 0.8745], ["O", 0.2363, 0.0739, 0.893], ["Zr", 0.1832, 0.4821, 0.7419], ["Zr", 0.2101, 0.7754, 0.7651], ["O", 0.807, 0.5702, 0.7702], ["O", 0.1828, 0.3217, 0.662], ["Zr", 0.6916, 0.3139, 0.9199], ["O", 0.4346, 0.9539, 0.9576], ["O", 0.9791, 0.653, 0.8807], ["O", 0.4739, 0.2215, 0.9156], ["O", 0.6748, 0.1245, 0.9165], ["Ta", 0.8119, 0.8826, 0.8485], ["Zr", 0.9678, 0.6257, 0.928], ["Zr", 0.7074, 0.9374, 0.7487], ["O", 0.8253, 0.49, 0.708], ["Ta", 0.1568, 0.015, 0.8539], ["O", 0.885, 0.6983, 0.958], ["Zr", 0.0618, 0.1783, 0.6952], ["Zr", 0.4528, 0.6789, 0.8045], ["O", 0.8859, 0.0068, 0.716], ["O", 0.8482, 0.689, 0.6631], ["O", 0.5939, 0.7933, 0.8418], ["O", 0.3732, 0.9586, 0.7724], ["O", 0.7054, 0.8588, 0.9516], ["O", 0.0228, 0.0967, 0.7697]]}, "structure_after_r2scan": {"lattice_angstrom": [[9.567, 5.524, 0.0], [-9.567, 5.524, 0.0], [0.0, 0.0, 45.115]], "sites_fractional": [["Ga", 0.9985, 0.5001, 0.6233], ["Ga", 0.1619, 0.8314, 0.6226], ["Ga", 0.9977, 0.9997, 0.6219], ["Ga", 0.1651, 0.3291, 0.6211], ["Ga", 0.3348, 0.6589, 0.6211], ["Ga", 0.3301, 0.1622, 0.6209], ["Ga", 0.4984, 0.4888, 0.6215], ["Ga", 0.6599, 0.832, 0.6202], ["Ga", 0.487, 0.9887, 0.625], ["Ga", 0.6645, 0.3269, 0.622], ["Ga", 0.8314, 0.6675, 0.622], ["Ga", 0.8311, 0.1631, 0.6224], ["N", 0.1666, 0.6641, 0.6093], ["N", 0.3286, 0.9939, 0.6076], ["N", 0.1635, 0.1631, 0.6071], ["N", 0.3328, 0.4922, 0.6068], ["N", 0.4942, 0.8304, 0.6071], ["N", 0.4999, 0.3249, 0.6067], ["N", 0.662, 0.6632, 0.6083], ["N", 0.8303, 0.9982, 0.6074], ["N", 0.6599, 0.1563, 0.6094], ["N", 0.8312, 0.4988, 0.6086], ["N", 0.9974, 0.8331, 0.6074], ["N", 0.9982, 0.3332, 0.6085], ["Ga", 0.1666, 0.6665, 0.5652], ["Ga", 0.3333, 0.999, 0.5647], ["Ga", 0.1663, 0.1661, 0.5642], ["Ga", 0.3334, 0.4989, 0.5641], ["Ga", 0.4991, 0.8339, 0.5643], ["Ga", 0.5001, 0.3321, 0.5641], ["Ga", 0.6661, 0.666, 0.5647], ["Ga", 0.8334, 0.0003, 0.5643], ["Ga", 0.6649, 0.1643, 0.5654], ["Ga", 0.8331, 0.5, 0.5649], ["Ga", 0.0, 0.8338, 0.5645], ["Ga", 0.9999, 0.3337, 0.5648], ["N", 0.0, 0.5, 0.5502], ["N", 0.1667, 0.8333, 0.5502], ["N", 0.0, 0.0, 0.5502], ["N", 0.1667, 0.3333, 0.5502], ["N", 0.3333, 0.6667, 0.5502], ["N", 0.3333, 0.1667, 0.5502], ["N", 0.5, 0.5, 0.5502], ["N", 0.6667, 0.8333, 0.5502], ["N", 0.5, 0.0, 0.5502], ["N", 0.6667, 0.3333, 0.5502], ["N", 0.8333, 0.6667, 0.5502], ["N", 0.8333, 0.1667, 0.5502], ["Ga", 0.0, 0.5, 0.5068], ["Ga", 0.1667, 0.8333, 0.5068], ["Ga", 0.0, 0.0, 0.5068], ["Ga", 0.1667, 0.3333, 0.5068], ["Ga", 0.3333, 0.6667, 0.5068], ["Ga", 0.3333, 0.1667, 0.5068], ["Ga", 0.5, 0.5, 0.5068], ["Ga", 0.6667, 0.8333, 0.5068], ["Ga", 0.5, 0.0, 0.5068], ["Ga", 0.6667, 0.3333, 0.5068], ["Ga", 0.8333, 0.6667, 0.5068], ["Ga", 0.8333, 0.1667, 0.5068], ["N", 0.1667, 0.6667, 0.4926], ["N", 0.3333, 1.0, 0.4926], ["N", 0.1667, 0.1667, 0.4926], ["N", 0.3333, 0.5, 0.4926], ["N", 0.5, 0.8333, 0.4926], ["N", 0.5, 0.3333, 0.4926], ["N", 0.6667, 0.6667, 0.4926], ["N", 0.8333, 1.0, 0.4926], ["N", 0.6667, 0.1667, 0.4926], ["N", 0.8333, 0.5, 0.4926], ["N", 0.0, 0.8333, 0.4926], ["N", 1.0, 0.3333, 0.4926], ["Ga", 0.1667, 0.6667, 0.4492], ["Ga", 0.3333, 1.0, 0.4492], ["Ga", 0.1667, 0.1667, 0.4492], ["Ga", 0.3333, 0.5, 0.4492], ["Ga", 0.5, 0.8333, 0.4492], ["Ga", 0.5, 0.3333, 0.4492], ["Ga", 0.6667, 0.6667, 0.4492], ["Ga", 0.8333, 1.0, 0.4492], ["Ga", 0.6667, 0.1667, 0.4492], ["Ga", 0.8333, 0.5, 0.4492], ["Ga", 0.0, 0.8333, 0.4492], ["Ga", 1.0, 0.3333, 0.4492], ["N", 0.0, 0.5, 0.435], ["N", 0.1667, 0.8333, 0.435], ["N", 0.0, 0.0, 0.435], ["N", 0.1667, 0.3333, 0.435], ["N", 0.3333, 0.6667, 0.435], ["N", 0.3333, 0.1667, 0.435], ["N", 0.5, 0.5, 0.435], ["N", 0.6667, 0.8333, 0.435], ["N", 0.5, 0.0, 0.435], ["N", 0.6667, 0.3333, 0.435], ["N", 0.8333, 0.6667, 0.435], ["N", 0.8333, 0.1667, 0.435], ["Ga", 0.0, 0.5, 0.3916], ["Ga", 0.1667, 0.8333, 0.3916], ["Ga", 0.0, 0.0, 0.3916], ["Ga", 0.1667, 0.3333, 0.3916], ["Ga", 0.3333, 0.6667, 0.3916], ["Ga", 0.3333, 0.1667, 0.3916], ["Ga", 0.5, 0.5, 0.3916], ["Ga", 0.6667, 0.8333, 0.3916], ["Ga", 0.5, 0.0, 0.3916], ["Ga", 0.6667, 0.3333, 0.3916], ["Ga", 0.8333, 0.6667, 0.3916], ["Ga", 0.8333, 0.1667, 0.3916], ["N", 0.1667, 0.6667, 0.3775], ["N", 0.3333, 1.0, 0.3775], ["N", 0.1667, 0.1667, 0.3775], ["N", 0.3333, 0.5, 0.3775], ["N", 0.5, 0.8333, 0.3775], ["N", 0.5, 0.3333, 0.3775], ["N", 0.6667, 0.6667, 0.3775], ["N", 0.8333, 1.0, 0.3775], ["N", 0.6667, 0.1667, 0.3775], ["N", 0.8333, 0.5, 0.3775], ["N", 0.0, 0.8333, 0.3775], ["N", 1.0, 0.3333, 0.3775], ["H", 0.3333, 1.0, 0.3548], ["H", 0.1667, 0.1667, 0.3548], ["H", 0.3333, 0.5, 0.3548], ["H", 0.5, 0.8333, 0.3548], ["H", 0.6667, 0.6667, 0.3548], ["H", 0.6667, 0.1667, 0.3548], ["H", 0.8333, 0.5, 0.3548], ["H", 0.0, 0.8333, 0.3548], ["H", 1.0, 0.3333, 0.3548], ["Ga", 0.0024, 0.5071, 0.0012], ["Ga", 0.1733, 0.8403, 0.0054], ["Ga", 0.0049, 0.0057, 0.0057], ["Ga", 0.1707, 0.3412, 0.0007], ["Ga", 0.3408, 0.669, 0.0025], ["Ga", 0.3283, 0.1641, 0.9992], ["Ga", 0.504, 0.5059, 0.997], ["Ga", 0.6709, 0.8373, 0.9943], ["Ga", 0.4936, 0.996, 0.9966], ["Ga", 0.6674, 0.3349, 0.0005], ["Ga", 0.8359, 0.6696, 0.9977], ["Ga", 0.8383, 0.1749, 0.9995], ["N", 0.1723, 0.6731, 0.0151], ["N", 0.338, 0.0048, 0.0156], ["N", 0.1683, 0.1728, 0.0151], ["N", 0.3398, 0.502, 0.0152], ["N", 0.5102, 0.8408, 0.0132], ["N", 0.4967, 0.3339, 0.0124], ["N", 0.6725, 0.6744, 0.0123], ["N", 0.835, 0.0023, 0.0127], ["N", 0.6642, 0.1633, 0.0127], ["N", 0.8345, 0.5051, 0.0144], ["N", 0.004, 0.8374, 0.0144], ["N", 0.0024, 0.3404, 0.0151], ["Ga", 0.1674, 0.6664, 0.0584], ["Ga", 0.336, 0.002, 0.0583], ["Ga", 0.1684, 0.169, 0.0583], ["Ga", 0.335, 0.4998, 0.0576], ["Ga", 0.5031, 0.836, 0.0565], ["Ga", 0.4994, 0.3343, 0.0563], ["Ga", 0.6669, 0.6682, 0.0559], ["Ga", 0.8308, 0.9994, 0.0571], ["Ga", 0.6655, 0.1654, 0.0564], ["Ga", 0.8332, 0.5007, 0.0573], ["Ga", 0.9991, 0.8322, 0.0585], ["Ga", 0.0002, 0.334, 0.0577], ["N", 0.0, 0.5, 0.0718], ["N", 0.1667, 0.8333, 0.0718], ["N", 0.0, 0.0, 0.0718], ["N", 0.1667, 0.3333, 0.0718], ["N", 0.3333, 0.6667, 0.0718], ["N", 0.3333, 0.1667, 0.0718], ["N", 0.5, 0.5, 0.0718], ["N", 0.6667, 0.8333, 0.0718], ["N", 0.5, 0.0, 0.0718], ["N", 0.6667, 0.3333, 0.0718], ["N", 0.8333, 0.6667, 0.0718], ["N", 0.8333, 0.1667, 0.0718], ["Ga", 0.0, 0.5, 0.1151], ["Ga", 0.1667, 0.8333, 0.1151], ["Ga", 0.0, 0.0, 0.1151], ["Ga", 0.1667, 0.3333, 0.1151], ["Ga", 0.3333, 0.6667, 0.1151], ["Ga", 0.3333, 0.1667, 0.1151], ["Ga", 0.5, 0.5, 0.1151], ["Ga", 0.6667, 0.8333, 0.1151], ["Ga", 0.5, 0.0, 0.1151], ["Ga", 0.6667, 0.3333, 0.1151], ["Ga", 0.8333, 0.6667, 0.1151], ["Ga", 0.8333, 0.1667, 0.1151], ["N", 0.1667, 0.6667, 0.1293], ["N", 0.3333, 1.0, 0.1293], ["N", 0.1667, 0.1667, 0.1293], ["N", 0.3333, 0.5, 0.1293], ["N", 0.5, 0.8333, 0.1293], ["N", 0.5, 0.3333, 0.1293], ["N", 0.6667, 0.6667, 0.1293], ["N", 0.8333, 1.0, 0.1293], ["N", 0.6667, 0.1667, 0.1293], ["N", 0.8333, 0.5, 0.1293], ["N", 0.0, 0.8333, 0.1293], ["N", 1.0, 0.3333, 0.1293], ["Ga", 0.1667, 0.6667, 0.1727], ["Ga", 0.3333, 1.0, 0.1727], ["Ga", 0.1667, 0.1667, 0.1727], ["Ga", 0.3333, 0.5, 0.1727], ["Ga", 0.5, 0.8333, 0.1727], ["Ga", 0.5, 0.3333, 0.1727], ["Ga", 0.6667, 0.6667, 0.1727], ["Ga", 0.8333, 1.0, 0.1727], ["Ga", 0.6667, 0.1667, 0.1727], ["Ga", 0.8333, 0.5, 0.1727], ["Ga", 0.0, 0.8333, 0.1727], ["Ga", 1.0, 0.3333, 0.1727], ["N", 0.0, 0.5, 0.1869], ["N", 0.1667, 0.8333, 0.1869], ["N", 0.0, 0.0, 0.1869], ["N", 0.1667, 0.3333, 0.1869], ["N", 0.3333, 0.6667, 0.1869], ["N", 0.3333, 0.1667, 0.1869], ["N", 0.5, 0.5, 0.1869], ["N", 0.6667, 0.8333, 0.1869], ["N", 0.5, 0.0, 0.1869], ["N", 0.6667, 0.3333, 0.1869], ["N", 0.8333, 0.6667, 0.1869], ["N", 0.8333, 0.1667, 0.1869], ["Ga", 0.0, 0.5, 0.2303], ["Ga", 0.1667, 0.8333, 0.2303], ["Ga", 0.0, 0.0, 0.2303], ["Ga", 0.1667, 0.3333, 0.2303], ["Ga", 0.3333, 0.6667, 0.2303], ["Ga", 0.3333, 0.1667, 0.2303], ["Ga", 0.5, 0.5, 0.2303], ["Ga", 0.6667, 0.8333, 0.2303], ["Ga", 0.5, 0.0, 0.2303], ["Ga", 0.6667, 0.3333, 0.2303], ["Ga", 0.8333, 0.6667, 0.2303], ["Ga", 0.8333, 0.1667, 0.2303], ["N", 0.1667, 0.6667, 0.2445], ["N", 0.3333, 1.0, 0.2445], ["N", 0.1667, 0.1667, 0.2445], ["N", 0.3333, 0.5, 0.2445], ["N", 0.5, 0.8333, 0.2445], ["N", 0.5, 0.3333, 0.2445], ["N", 0.6667, 0.6667, 0.2445], ["N", 0.8333, 1.0, 0.2445], ["N", 0.6667, 0.1667, 0.2445], ["N", 0.8333, 0.5, 0.2445], ["N", 0.0, 0.8333, 0.2445], ["N", 1.0, 0.3333, 0.2445], ["H", 0.3333, 1.0, 0.2671], ["H", 0.1667, 0.1667, 0.2671], ["H", 0.3333, 0.5, 0.2671], ["H", 0.5, 0.8333, 0.2671], ["H", 0.6667, 0.6667, 0.2671], ["H", 0.6667, 0.1667, 0.2671], ["H", 0.8333, 0.5, 0.2671], ["H", 0.0, 0.8333, 0.2671], ["H", 1.0, 0.3333, 0.2671], ["O", 0.8854, 0.3642, 0.7937], ["Zr", 0.2786, 0.0008, 0.6915], ["Zr", 0.747, 0.5757, 0.8686], ["O", 0.8677, 0.2466, 0.8424], ["Zr", 0.9897, 0.6812, 0.6935], ["O", 0.3314, 0.6198, 0.7149], ["O", 0.4386, 0.1655, 0.7148], ["O", 0.966, 0.2212, 0.9072], ["O", 0.3125, 0.1937, 0.8404], ["O", 0.3447, 0.239, 0.7771], ["O", 0.49, 0.4394, 0.6609], ["Zr", 0.4836, 0.8103, 0.6909], ["O", 0.8324, 0.52, 0.8329], ["O", 0.2032, 0.5628, 0.9104], ["Zr", 0.993, 0.9501, 0.7479], ["Ta", 0.5258, 0.9214, 0.8658], ["Zr", 0.8059, 0.3996, 0.7564], ["O", 0.7666, 0.7623, 0.8879], ["O", 0.8539, 0.194, 0.6635], ["Zr", 0.0347, 0.2704, 0.865], ["O", 0.9761, 0.0344, 0.8712], ["O", 0.7338, 0.5397, 0.9146], ["O", 0.1704, 0.3523, 0.9611], ["O", 0.2444, 0.3469, 0.8822], ["O", 0.0847, 0.6903, 0.8099], ["Zr", 0.8093, 0.8471, 0.6855], ["O", 0.0331, 0.5528, 0.745], ["O", 0.5381, 0.5435, 0.9575], ["O", 0.894, 0.4258, 0.9142], ["O", 0.8899, 0.7662, 0.7166], ["O", 0.7123, 0.9718, 0.8808], ["O", 0.9756, 0.8919, 0.83], ["O", 0.6367, 0.7724, 0.7155], ["Zr", 0.6533, 0.614, 0.7473], ["O", 0.566, 0.8691, 0.7837], ["O", 0.5341, 0.9414, 0.7237], ["O", 0.798, 0.1377, 0.7627], ["O", 0.6105, 0.3859, 0.7443], ["O", 0.653, 0.8499, 0.6612], ["O", 0.68, 0.3382, 0.9611], ["Zr", 0.7853, 0.0565, 0.9245], ["O", 0.4174, 0.9293, 0.8983], ["Zr", 0.5838, 0.3591, 0.6984], ["Zr", 0.901, 0.7038, 0.805], ["Zr", 0.7266, 0.2989, 0.8289], ["O", 0.5266, 0.5037, 0.7122], ["O", 0.0448, 0.8342, 0.7732], ["O", 0.1878, 0.8881, 0.8545], ["Zr", 0.2726, 0.3244, 0.8044], ["O", 0.1686, 0.8011, 0.9291], ["O", 0.2535, 0.0834, 0.9633], ["O", 0.6222, 0.3501, 0.8668], ["Zr", 0.0547, 0.3919, 0.9355], ["O", 0.1258, 0.4833, 0.8565], ["O", 0.1469, 0.3716, 0.7804], ["Zr", 0.625, 0.663, 0.9235], ["O", 0.9836, 0.5095, 0.6652], ["O", 0.4786, 0.7171, 0.9043], ["O", 0.4349, 0.9393, 0.6654], ["O", 0.9735, 0.0133, 0.6625], ["Zr", 0.1187, 0.6703, 0.8517], ["O", 0.0263, 0.5343, 0.9611], ["Ta", 0.8505, 0.3324, 0.6878], ["Zr", 0.9329, 0.197, 0.7955], ["O", 0.3365, 0.7402, 0.8525], ["O", 0.371, 0.5021, 0.8299], ["O", 0.1702, 0.8103, 0.7191], ["O", 0.8161, 0.0078, 0.8193], ["O", 0.1349, 0.8277, 0.6634], ["O", 0.5719, 0.0768, 0.8443], ["O", 0.6261, 0.256, 0.7898], ["Zr", 0.3552, 0.4754, 0.6867], ["O", 0.2833, 0.6572, 0.7754], ["O", 0.503, 0.5769, 0.7758], ["O", 0.137, 0.0537, 0.7123], ["O", 0.0959, 0.2081, 0.828], ["O", 0.5135, 0.5127, 0.8854], ["O", 0.3159, 0.1346, 0.6606], ["Zr", 0.4613, 0.172, 0.7613], ["O", 0.3618, 0.6703, 0.9635], ["O", 0.9971, 0.3344, 0.712], ["O", 0.785, 0.8198, 0.7644], ["O", 0.6812, 0.3172, 0.663], ["Zr", 0.3385, 0.7552, 0.9294], ["O", 0.7391, 0.6937, 0.8323], ["Zr", 0.4033, 0.2941, 0.8803], ["O", 0.873, 0.1894, 0.9598], ["Zr", 0.3123, 0.0227, 0.9284], ["O", 0.2249, 0.3428, 0.7187], ["O", 0.3707, 0.6371, 0.6601], ["O", 0.7213, 0.2533, 0.7193], ["Zr", 0.3435, 0.5593, 0.8732], ["O", 0.2246, 0.0835, 0.8932], ["Zr", 0.1733, 0.4832, 0.7426], ["Zr", 0.19, 0.7748, 0.7649], ["O", 0.8001, 0.5771, 0.7709], ["O", 0.1772, 0.3244, 0.6621], ["Zr", 0.6808, 0.3193, 0.9195], ["O", 0.4231, 0.9547, 0.9579], ["O", 0.9653, 0.6583, 0.8809], ["O", 0.4625, 0.228, 0.9162], ["O", 0.6674, 0.1312, 0.9176], ["Ta", 0.7966, 0.8871, 0.8492], ["Zr", 0.9576, 0.6312, 0.9278], ["Zr", 0.6858, 0.9433, 0.7486], ["O", 0.8162, 0.4936, 0.7064], ["Ta", 0.1397, 0.0253, 0.854], ["O", 0.8816, 0.7048, 0.9587], ["Zr", 0.0571, 0.1825, 0.6953], ["Zr", 0.4516, 0.6922, 0.8018], ["O", 0.8794, 0.0156, 0.7163], ["O", 0.8423, 0.6995, 0.6626], ["O", 0.5765, 0.7956, 0.8425], ["O", 0.3441, 0.967, 0.7687], ["O", 0.6983, 0.8627, 0.9516], ["O", 0.0268, 0.1037, 0.7728]]}, "definitions": "The barrier for holes is the channel's valence edge less the insulator's, and that for electrons is the insulator's conduction edge less the channel's. By our own rule, the glass's valence edge passes over one filled level for every 20 anions, which in oxides usually puts it 0.2 to 0.7 eV under the highest, and with nitrogen can put it further. Its conduction edge passes over up to as many empty levels that are spread over fewer than ten atoms.", "run_times": ["r²SCAN and HSE06 on the channel's crystal (4 atoms): 11 s on 16 vCPUs (Intel Xeon).", "melt, quench and vibrations of the glass with PET-MAD, 6 runs (107 atoms): 2,308 to 2,404 s each on 4 vCPUs (AMD EPYC).", "r²SCAN relaxation of the glass in the DFT code, 6 runs (107 atoms): 113 to 614 s each on 16 vCPUs (AMD EPYC, Intel Xeon).", "levels of the glass in the DFT code, once with HSE06 and twice with dielectric-dependent PBE0, 6 runs (107 atoms): 336 to 632 s each on 16 vCPUs (AMD EPYC, Intel Xeon).", "melt and quench of the insulator on the channel with PET-MAD, 10 runs (284 atoms): 1,248 to 1,558 s each on 16 vCPUs (AMD EPYC, Intel Xeon).", "r²SCAN relaxation of the stack in the DFT code, 10 runs (374 atoms): 373 to 942 s each on 16 vCPUs (AMD EPYC, Intel Xeon)."]}